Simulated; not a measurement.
{"formula": "YbGa2", "space_group": "P6_3/mmc", "property": "shifts of the vibrations at Γ with pressure", "method": {"name": "harmonic modes at Γ, from force constants by perturbation theory in r²SCAN, in cells with 2% less and more volume, with the shape and atoms relaxed", "program": "Our DFT code, with our own scripts for the modes and their slopes", "known_error": "In our only test on a metal, Sb, the slope was nearly twice the measured one, while in 14 insulators without moments, half of 62 measured slopes, all under 10 cm⁻¹ per GPa, were met within 0.4."}, "notes": ["A Grüneisen parameter is −d ln ν/d ln V, and a slope is that times the frequency over the bulk modulus, both at zero pressure and 0 K.", "In our tests, two codes' Grüneisen parameters differed by up to 0.15 for lines above 170 cm⁻¹, and mostly by up to 0.4 for those from 90 to 150, and none under 90 was compared. For a line near 90 cm⁻¹ that pressure softens fast, they were −5.9 and −4.4.", "In our tests on 20 non-magnetic metals in r²SCAN, 1.5 times the k-points along each axis changed the highest line's Grüneisen parameter by 3% or less in 18, and by 10 and 14% in the other two.", "The k-points can move a metal's low modes far: in our tests a denser mesh raised one by half in one metal, and made a large imaginary one real in another.", "The values leave out spin–orbit coupling.", "The remaining notes are on the crystal's structure and ground state.", "r²SCAN binds trivalent Yb too weakly, by about 0.6 eV for each Yb atom beyond its usual error, and divalent YbCl₂ by 0.4, in our tests against measurement. It also puts Yb's filled 4f levels too high, which narrows the gap of a compound of divalent Yb or closes it."], "caution": "Some of these results are doubtful; see the notes after them.", "values": {"highest_mode_slope_cm-1_per_GPa": 4.3, "highest_mode_gruneisen_parameter": 1.26, "least_gruneisen_parameter_of_modes_from_50_cm-1": 0.8, "modes": [{"frequency_cm-1": 91, "symmetry": "E2g", "allowed_in": "Raman", "gruneisen_parameter": 1.8, "slope_cm-1_per_GPa": 2.6, "kinetic_energy_and_motion": "Yb 96%"}, {"frequency_cm-1": 114, "symmetry": "B2u", "allowed_in": "neither Raman nor infrared", "gruneisen_parameter": 2.5, "slope_cm-1_per_GPa": 4.5, "kinetic_energy_and_motion": "Ga 100%"}, {"frequency_cm-1": 115, "symmetry": "B1g", "allowed_in": "neither Raman nor infrared", "gruneisen_parameter": 1.7, "slope_cm-1_per_GPa": 3.1, "kinetic_energy_and_motion": "Yb 100%"}, {"frequency_cm-1": 115, "symmetry": "A2u", "allowed_in": "infrared", "gruneisen_parameter": 1.9, "slope_cm-1_per_GPa": 3.4, "kinetic_energy_and_motion": "Ga 55%, Yb 45%"}, {"frequency_cm-1": 116, "symmetry": "E2u", "allowed_in": "neither Raman nor infrared", "gruneisen_parameter": 1.4, "slope_cm-1_per_GPa": 2.7, "kinetic_energy_and_motion": "Ga 100%"}, {"frequency_cm-1": 134, "symmetry": "B1g", "allowed_in": "neither Raman nor infrared", "gruneisen_parameter": 0.8, "slope_cm-1_per_GPa": 1.7, "kinetic_energy_and_motion": "Ga 100%"}, {"frequency_cm-1": 137, "symmetry": "E1u", "allowed_in": "infrared", "gruneisen_parameter": 1.6, "slope_cm-1_per_GPa": 3.6, "kinetic_energy_and_motion": "Ga 55%, Yb 45%"}, {"frequency_cm-1": 138, "symmetry": "A1g", "allowed_in": "Raman", "gruneisen_parameter": 0.9, "slope_cm-1_per_GPa": 2.1, "kinetic_energy_and_motion": "Ga 100%"}, {"frequency_cm-1": 210, "symmetry": "E2g", "allowed_in": "Raman", "gruneisen_parameter": 1.29, "slope_cm-1_per_GPa": 4.3, "kinetic_energy_and_motion": "Ga 96%"}, {"frequency_cm-1": 213, "symmetry": "E1g", "allowed_in": "Raman", "gruneisen_parameter": 1.26, "slope_cm-1_per_GPa": 4.3, "kinetic_energy_and_motion": "Ga 100%"}], "bulk_modulus_GPa": 62, "percent_change_of_axes_for_1_percent_of_volume": {"a": 0.24, "c": 0.53}}, "structure": {"cell": {"a": 4.41, "c": 7.156}, "sites": [["Yb", "2b", 0, 0, 0.25], ["Ga", "4f", "1/3", "2/3", 0.0401]], "relaxed_in": "r²SCAN", "starting_structure": "a measured one from the Crystallography Open Database"}, "ground_state": {"method": "r²SCAN", "program": "our DFT code", "energy_above_hull_meV_per_atom": 0, "magnetic_order": "none"}, "notes_on_the_results": {"notes": ["If it's really a metal, free electrons largely hide the infrared lines.", "A separate calculation of its harmonic spectrum, by frozen waves, found no imaginary mode at its own wavevectors.", "The remaining notes are on the crystal's structure and ground state.", "Only estimates put some other structures of this formula higher, so one may still be lower. They rest partly on a stored DFT result in VASP's r²SCAN, shifted by a fit to the scale of our DFT code's r²SCAN, and partly on a structure that a learned potential relaxed, and DFT didn't.", "Spin–orbit coupling takes the ground state's density of states at the Fermi level from 0.29 to 1.92 per eV per atom. So large a change may come from a sharp peak, and is then unreliable."]}, "run_times": {"this_property": ["Our DFT code, r²SCAN relaxation in a fixed cell, 5 runs (6 atoms, 847 k-points): from 4 s to 8 s (both of those: 2 steps) on 16 vCPUs, summing to 26 s.", "Our DFT code, r²SCAN relaxation in a fixed cell, 2 runs (6 atoms, 847 k-points, 2 steps): 14 to 30 s each on 4 vCPUs (Intel Xeon).", "Our DFT code, r²SCAN DFPT Γ-point phonons with their ground state, 3 runs (6 atoms, 847 k-points): 3.9 to 4.4 min each on 16 vCPUs (Intel Xeon), summing to 12 min.", "Together these used 3.4 vCPU-hours."]}}